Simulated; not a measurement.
{"formula": "Sr3W2O9", "space_group": "C2/c", "property": "vacancy", "of": {"defect": "Sr vacancy", "charge": 0}, "method": {"name": "r²SCAN supercell, relaxed in a fixed cell", "program": "dft", "known_error": "In 25 pure metals the vacancy's energy was 0.3 eV from the measured one on average and up to 1.1 eV off, and five vacancies other than O's in compounds with a gap were 0.2 to 1.1 eV too low; no alloy or metallic compound was checked, and of magnetic compounds only two oxides, whose O vacancies were 0.3 and 0.9 eV too high."}, "notes": ["Those differ slightly, which adds to the error of any difference between the runs, and can by itself fail a check.", "Only the neutral defect was calculated, though in a crystal with a gap a charged one may cost less.", "An element's sites are numbered in the order in which the structure lists them.", "The values leave out spin–orbit coupling.", "The remaining notes are on the crystal's structure and ground state.", "The measured crystal that matches it was made under high pressure, and may be only metastable at normal pressure.", "In a wide-gap oxide of Ti, V, Nb, Ta, Mo or W, the gap in r²SCAN is typically 0 to 15% below the measured edge of absorption, by our tests."], "structure": {"cell": {"a": 9.666, "b": 5.585, "c": 13.778, "beta": 103.15}, "sites": [["Sr", "4e", 0, 0.2405, 0.25], ["Sr", "8f", 0.1036, 0.2517, 0.5629], ["W", "8f", 0.1988, 0.259, 0.844], ["O", "4e", 0, 0.7472, 0.25], ["O", "8f", 0.1163, 0.2061, 0.0906], ["O", "8f", 0.1202, 0.4829, 0.9124], ["O", "8f", 0.158, 0.0075, 0.4061], ["O", "8f", 0.2441, 0.4295, 0.2614]], "relaxed_in": "r²SCAN", "starting_structure": "a measured one from the Crystallography Open Database"}, "values": {"formation_energy_with_its_atom_put_in_its_element_eV": null, "element_as": null, "change_of_net_moment_muB": null}, "ground_state": {"method": "r²SCAN", "program": "dft", "energy_above_hull_meV_per_atom": 20, "magnetic_order": "none"}, "notes_on_the_results": {"notes": ["Its energy isn't settled. One Sr lies 8.2 Å away, about as far as the supercell reaches, yet its bond to one O, which is 6.3 Å from the defect, goes from 2.97 to 2.71 Å. So the distortion may be that of the defect and its copies together, and a lone one's may differ. In a supercell of 112 atoms that repeats every 11.2 Å, the calculation gave 9.34 eV for the vacancy on Sr2, against fcc Sr (space group Fm-3m, ferromagnetic in r²SCAN, unlike the real metal; the moments lower that metal by about 8 meV per Sr atom). A lone vacancy's energy in this crystal may be very different, so nothing here counts as a value. A learned potential (PET-OMat) gave DFT its first guess. Eight further starting structures for DFT had a new bond between two of the vacancy's anions. One of those gave the lowest form."]}, "run_times": {"this_property": ["The learned potential PET-OMat, relaxations of a supercell with a vacancy (111 atoms, 2 defect positions): 8.1 min on 16 vCPUs (AMD EPYC).", "r²SCAN relaxation in a fixed cell, 17 runs (6 k-points): from 68 s (111 atoms, 6 steps) to 5.9 min (111 atoms, spin-polarised, 15 steps) on 16 vCPUs (AMD EPYC), summing to 42 min.", "r²SCAN single point, 32 runs: from 8 s (28 atoms, 60 k-points) to 2.0 min (111 atoms, 6 k-points, spin-polarised) on 16 vCPUs (AMD EPYC), summing to 40 min.", "r²SCAN single point (28 atoms, 24 k-points): 16 s on 4 vCPUs (AMD EPYC).", "r²SCAN single point, 5 runs (111 atoms, 6 k-points, spin-polarised): 4.4 to 12 min each on 16 vCPUs (AMD EPYC), summing to 30 min.", "r²SCAN single point (111 atoms, 6 k-points, spin-polarised): 32 min on 32 vCPUs (Intel Xeon).", "Together these used 49 vCPU-hours.", "Its runs, timed or not, include those on the perfect crystal, but not any shared ones behind its element's energy."]}}